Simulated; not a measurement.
{"formula": "Y6PTe5", "space_group": "C2/m", "property": "relaxed structure and formation energy", "method": {"name": "r²SCAN+rVV10", "program": "dft"}, "notes": ["A learned potential took the relaxation's first steps, and DFT finished it. No distortion of lower symmetry was looked for, except any that an order of spins or orbitals brings, so the crystal may be unstable against one.", "The values with spin–orbit coupling rest on a further run, with no atom moved. All the others leave it out.", "The hull is built from a list of measured and predicted phases of these elements, in the same method. Most of those were relaxed by a learned potential and then loosely by DFT, which in a few left the potential's cell as it was.", "In our tests the cohesive energies of 22 transition metals missed by 0.4 eV per atom on average, and a compound carries its elements' errors in proportion.", "The states at the Fermi level are averaged over about 0.1 eV.", "A label such as Y1 counts that element's sites, in the structure's order.", "The formation energy is relative to hcp Y (ferromagnetic in r²SCAN+rVV10, unlike the real metal; the moments lower that metal by about 40 meV per Y atom), black P (measured enthalpies usually start from red P or else from white P, which lies higher) and trigonal Te.", "Our list of phases has no other structure of this formula, so none was compared."], "values": {"formation_energy_eV_per_atom": -1.667, "energy_above_hull_meV_per_atom": 0, "cohesive_energy_eV_per_atom": 5.18, "band_gap_eV": 0.0, "states_at_fermi_level_per_eV_per_atom": 0.48, "unenhanced_sommerfeld_coefficient_mJ_per_K2_per_mol_of_atoms": 1.14, "density_g_per_cm3": 5.93, "volume_Å3_per_atom": 28.05, "magnetic_order": "none", "formation_energy_with_spin_orbit_eV_per_atom": -1.659, "band_gap_with_spin_orbit_eV": 0.0, "states_at_fermi_level_with_spin_orbit_per_eV_per_atom": 0.48, "dimensions_of_bonding": 3, "is_polar": false, "nearest_neighbours_Å": {"Y–P": 2.72, "Y–Te": 3.05}, "neighbours": {"Y1": "1 P at 2.73 Å and 5 Te (2 at 3.08, 2 at 3.10 and 1 at 3.34 Å) [YPTe₅ octahedron, angles 83 to 96°]", "Y2": "1 P at 2.72 Å and 5 Te at 3.05 to 3.28 Å [YPTe₅ octahedron, angles 82 to 98°]", "P": "6 Y (4 at 2.72 and 2 at 2.73 Å)", "Te1": "6 Y (4 at 3.05 and 2 at 3.34 Å)", "Te2": "6 Y (2 at 3.06 and 4 at 3.08 Å)", "Te3": "6 Y (2 at 3.05, 2 at 3.10 and 2 at 3.28 Å)"}, "shortest_distances_of_other_pairs_Å": {"Y–Y": 3.82}, "lowest_mixture_of_other_formulas": [{"formula": "YTe", "space_group": "P6_3/mmc", "share_of_atoms": 0.667, "formation_energy_eV_per_atom": -1.578, "structure_is_by_analogy": true}, {"formula": "Y2PTe", "space_group": "P6_3/mmc", "share_of_atoms": 0.333, "formation_energy_eV_per_atom": -1.838, "structure_is_by_analogy": true}], "energy_above_that_mixture_meV_per_atom": -2}, "structure": {"cell": {"a": 7.452, "b": 12.901, "c": 7.423, "beta": 109.39}, "sites": [["Y", "4i", 0.218, 0, 0.7676], ["Y", "8j", 0.2225, 0.1487, 0.2248], ["P", "2a", 0, 0, 0], ["Te", "2d", 0, 0.5, 0.5], ["Te", "4g", 0, 0.3354, 0], ["Te", "4h", 0, 0.1766, 0.5]], "relaxed_in": "r²SCAN+rVV10", "before_relaxation": {"source": "a guess, made by putting other elements into another crystal's structure, and relaxing or resizing it with learned potentials", "space_group": "C2/m", "cell": {"a": 7.517, "b": 12.977, "c": 7.467, "beta": 109.26}, "sites": [["Y", "4i", 0.2178, 0, 0.7661], ["Y", "8j", 0.2218, 0.1487, 0.2229], ["P", "2a", 0, 0, 0], ["Te", "2d", 0, 0.5, 0.5], ["Te", "4g", 0, 0.3354, 0], ["Te", "4h", 0, 0.1771, 0.5]]}}, "notes_on_the_results": {"notes": ["Through its 1 P and 5 Te, each Y shares edges with 12 Y, and corners with 6 Y (Y–P/Te–Y 166 to 180°).", "The YTe in the mixture lies 35 meV per atom below a measured form, which is in space group Fm-3m (COD 9008769).", "The relaxed crystal is itself among the listed phases, one built by analogy with a form of Y₆AuTe₅.", "No lower state came from starting with parallel spins."], "on_the_method": {"known_error": "On compounds with a large volume per atom in our tests, it missed measured formation enthalpies by 0.06 eV per atom and volumes by 1.7% on average. Its competing phases and elements may have used any of our builds. Put on one zero, their energies agreed within 0.13 meV per atom in nine of ten, but about one magnetic run in fifty ended in another state."}}, "run_times": {"relaxation_and_ground_state": ["The learned potential PET-MAD, first guess at the structure, which DFT may not use (12 atoms): 11 s on 4 vCPUs (AMD EPYC).", "r²SCAN+rVV10 single point (12 atoms, 3×3×3 k-mesh, spin-polarised): 23 s on 4 vCPUs (AMD EPYC).", "r²SCAN+rVV10 single point, 4 runs (12 atoms): from 7 s (96 k-points, light settings) to 14 s (288 k-points) on 16 vCPUs (AMD EPYC), summing to 43 s.", "r²SCAN+rVV10 relaxation (12 atoms, 5×5×5 k-mesh, 5 steps): 16 s on 16 vCPUs (AMD EPYC).", "r²SCAN+rVV10 single point with band energies (12 atoms, 135 k-points, bands at 211 k-points): 21 s on 16 vCPUs (AMD EPYC).", "r²SCAN+rVV10 single point with density of states (12 atoms, 4×4×4 k-mesh, 8×8×8 k-mesh for the density of states): 9 s on 16 vCPUs (AMD EPYC).", "r²SCAN+rVV10+SOC single point with density of states (12 atoms, 4×4×4 k-mesh, 8×8×8 k-mesh for the density of states): 47 s on 16 vCPUs (AMD EPYC).", "Together these used 39 vCPU-minutes."]}}